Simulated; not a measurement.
{"formula": "GdY3V4O16", "space_group": "C222", "property": "band gap", "method": {"name": "HSE06, without phonons or spin–orbit coupling", "program": "dft"}, "notes": ["Whether the gap is direct is left open, since the calculated cell is nearly 2 copies of a smaller one, whose bands it folds together.", "HSE06 with spin–orbit coupling isn't set up here for magnets.", "The remaining notes are on the crystal's structure and ground state.", "r²SCAN can choose the wrong magnetic order, or give one to a crystal that really has none."], "caution": "The crystal's structure or ground state is in some doubt; see the notes after the results.", "values": {"band_gap_eV": 4.48, "gap_type": null, "least_direct_gap_eV": null, "band_gap_with_spin_orbit_eV": null}, "structure": {"cell": {"a": 6.298, "b": 10.111, "c": 10.114}, "sites": [["Gd", "2a", 0, 0, 0], ["Y", "2c", 0.5, 0, 0.5], ["Y", "4k", 0.25, 0.25, 0.2511], ["V", "2b", 0, 0.5, 0], ["V", "2d", 0, 0, 0.5], ["V", "4k", 0.25, 0.25, 0.7475], ["O", "8l", 0.0759, 0.1591, 0.8394], ["O", "8l", 0.0763, 0.3421, 0.6564], ["O", "8l", 0.1717, 0.4076, 0.0923], ["O", "8l", 0.1733, 0.0918, 0.4081]], "relaxed_in": "r²SCAN", "starting_structure": "a calculated one from the Materials Project"}, "ground_state": {"method": "r²SCAN", "program": "dft", "energy_above_hull_meV_per_atom": 1, "band_gap_eV": 3.33, "magnetic_order": "ferromagnetic", "kind_of_order_is_decided_in_this_method": false}, "notes_on_the_results": {"notes": ["The remaining notes are on the crystal's structure and ground state.", "The magnetic order is undecided, since the lowest states are too close to rank with confidence."], "on_the_method": {"known_error": "In our tests on 35 oxides of early transition metals to which it gave over 4 eV, HSE06's gap was always wider than the measured one, mostly an edge of absorption, by 1.0 eV on average."}}, "run_times": {"this_property": ["HSE06 single point with band energies (24 atoms, 18 k-points, bands at 4 k-points, spin-polarised): 38 s on 16 vCPUs (AMD EPYC)."]}}